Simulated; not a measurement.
{"formula": "MnTa4Se8", "space_group": "F-43m", "property": "Bader charges", "method": {"name": "r²SCAN, with Bader's analysis of the density", "program": "our DFT code", "known_error": "In our tests on over 100 crystals, our DFT code's and VASP's mean charges of an element differed by 0.01 e in the median, and by about 0.3 e at most, in perchlorates, where our DFT code's match a calculation with all the electrons."}, "notes": ["Sites are numbered by element in the order of the structure's list, and are given only where an element's atoms differ by 0.05 e or more.", "A Bader charge is not an oxidation state: in a salt it's usually smaller, and in an alloy it also counts how the atoms share the space.", "Our own script averages the atoms' charges, and gives any maximum of the density on a bond between two like atoms of a non-metal or metalloid to those atoms.", "The values leave out spin–orbit coupling.", "The remaining notes are on the crystal's structure and ground state.", "r²SCAN can choose the wrong magnetic order, or give one to a crystal that really has none."], "caution": "The crystal's structure or ground state is in some doubt; see the notes after the results.", "structure": {"cell": {"a": 10.492}, "sites": [["Mn", "4a", 0, 0, 0], ["Ta", "16e", 0.3961, 0.3961, 0.3961], ["Se", "16e", 0.1368, 0.1368, 0.1368], ["Se", "16e", 0.634, 0.634, 0.634]], "relaxed_in": "r²SCAN", "starting_structure": "a calculated one from the Alexandria database"}, "values": {"mean_charges_e": {"Mn": 1.12, "Ta": 1.6, "Se": -0.94}, "charges_of_unlike_sites_e": {"Se1": -1.0, "Se2": -0.88}, "mean_basin_volumes_Å3": {"Mn": 14.9, "Ta": 14.3, "Se": 27.1}}, "ground_state": {"method": "r²SCAN", "program": "our DFT code", "energy_above_hull_meV_per_atom": 55, "magnetic_order": "antiferromagnetic", "kind_of_order_is_decided_in_this_method": false}, "notes_on_the_results": {"notes": ["The remaining notes are on the crystal's structure and ground state.", "The crystal lies 55 meV per atom above another structure of this formula, one built by analogy with a form of MnNb₄Se₈, in space group P6_3/mmc.", "The magnetic order is undecided, since the lowest states are too close to rank with confidence. The spins lie 7.4 Å or more apart and hardly couple, so they would be paramagnetic at all but the lowest temperatures.", "Without a U, the gap in r²SCAN of a compound with moments on an open d shell can be several times too narrow."]}, "run_times": {"this_property": ["Our DFT code, r²SCAN single point with Bader charges (26 atoms, 64 k-points, spin-polarised): 87 s on 16 vCPUs (Intel Xeon)."]}}